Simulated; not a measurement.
{"title": "Infrared bands before and after a step. B₂H₆(g) → BH₃* + BH₃(g), at the two atoms of one dimer (bare Ge and bare Ge) on otherwise H-covered Ge(001)-2×1", "sort": "dissociative adsorption", "process": "epitaxy on Ge from the vapour, or its doping, pretreatment or contamination", "equation": "B₂H₆(g) → BH₃* + BH₃(g)", "surface": "H-covered Ge(001)-2×1: rows of dimers, eight to a cell. Each dangling bond bears H, except at the reacting site. The site is the two atoms of one dimer (Ge and Ge), which are bare. What it costs to uncover a site isn't counted. In the equation, * marks a group on the surface.", "molecules": ["diborane"], "series": [{"series": "dissociative adsorption, as the crystal changes (reaction: B₂H₆(g) → BH₃* + BH₃(g); face: (001)-2×1; cover of the other sites: H; site: the two atoms of one dimer)", "what_changes": "the crystal", "here": "Ge, at the two atoms of one dimer (bare Ge and bare Ge)"}, {"series": "dissociative adsorption, as the reaction changes (crystal: Ge; face: (001)-2×1; cover of the other sites: H; at the two atoms of one dimer (bare Ge and bare Ge))", "what_changes": "the reaction", "here": "B₂H₆(g) → BH₃* + BH₃(g)"}, {"series": "dissociative adsorption, as the crystal changes (reaction: B₂H₆(g) → BH₃* + BH₃(g); face: (001)-2×1; cover of the other sites: H; strain: that of growth on Ge; at the two atoms of one dimer (bare Ge and bare Ge))", "what_changes": "the crystal", "here": "Ge"}, {"series": "dissociative adsorption, as the face changes (reaction: B₂H₆(g) → BH₃* + BH₃(g); crystal: Ge; cover of the other sites: H)", "what_changes": "the face", "here": "(001)-2×1, at the two atoms of one dimer (bare Ge and bare Ge)"}, {"series": "dissociative adsorption, as the cover of the other sites changes (reaction: B₂H₆(g) → BH₃* + BH₃(g); crystal: Ge; face: (001)-2×1; at the two atoms of one dimer (bare Ge and bare Ge))", "what_changes": "the cover of the other sites", "here": "H"}, {"series": "dissociative adsorption, as the site's atoms change (reaction: B₂H₆(g) → BH₃* + BH₃(g); crystal: Ge; face: (001)-2×1; cover of the other sites: H; site: the two atoms of one dimer)", "what_changes": "the site's atoms", "here": "at the two atoms of one dimer (bare Ge and bare Ge)"}, {"series": "dissociative adsorption, as the strain changes (reaction: B₂H₆(g) → BH₃* + BH₃(g); crystal: Ge; face: (001)-2×1; cover of the other sites: H; at the two atoms of one dimer (bare Ge and bare Ge))", "what_changes": "the strain", "here": "none"}, {"series": "dissociative adsorption, as the top layers change (reaction: B₂H₆(g) → BH₃* + BH₃(g); crystal: Ge; face: (001)-2×1; cover of the other sites: H; site: the two atoms of one dimer)", "what_changes": "the top layers", "here": "the crystal's own, at the two atoms of one dimer (bare Ge and bare Ge)"}], "method": {"structures": "The slab has 7 atomic layers, and was built at the bulk's r²SCAN+rVV10 lattice constants. Its lowest two layers are held, as is the underside's ending of H. The top's reconstruction and cover were chosen, and weren't tested against others. A learned potential (or in a few steps a rule) proposed the step's product, and r²SCAN+rVV10 in our DFT code relaxed it and the surface before the step. Lower forms may exist. The periodic cell is 16.00 by 16.00 Å at 90°, with about 10 Å of vacuum along z. For this record each method relaxed all but the 64 held atoms again, in that same cell, by our quasi-Newton optimiser on VASP's forces, to 0.015 eV/Å unless a doubt says otherwise.", "dft": "Plane-wave PAW DFT in VASP 6.6.1, with a cutoff of 520 eV, the single k-point (0.25, 0.25), Gaussian smearing of 0.02 eV, a dipole correction, and no spin unless a note says so. The slab's Ge has no semicore shells, but for some or all of the atoms that move. A value is r²SCAN+rVV10's unless it names another method.", "vibrations": "Each method's force constants are from central differences of its forces, at ±0.03 Å, or ±0.015 Å for an H on C, N, O, F or another H. Only the atoms whose positions are listed move: the added and the reacting groups, some other groups whose bond to H the step stretches, shortens or turns, and some of the atoms that hold them. The others are held in place, and atoms that a translation of the slab relates share their constants.", "bands": "A band gathers nearby modes with one assignment, and gives their summed intensity and their mean wavenumber, weighted by the intensities of r²SCAN+rVV10's modes. Another method's modes, and those with every moving H replaced by D, are matched by overlap, and left out where that is poor. Modes under 300 cm⁻¹ aren't given, nor the slab's own, nor most that are dark because like groups move out of phase. A band's coupling is the kinetic energy that the held neighbours would have as free masses, as a share of its own. It's stated from 4%, where the band is less sure, and the band is left out from 8%, or from 30% for a ligand's own motion. Some that are given still lie among the slab's own phonons, and would mix with them.", "assignments": "Our code makes the assignments, by each bond's share of the potential energy and the bends' kinetic energies. Shares are rough for bends, and for bonds in a ring or a bridge, so a name with a share under half is unsure too. “On” lists a group's bonded neighbours, and a dash says nothing of a bond's order. Symmetric and antisymmetric compare a bridge's bonds to like atoms, and otherwise the like bonds of the atom that is named first. A force constant is the Cartesian one between the bond's two atoms, along the bond, and not a valence one.", "intensities": "An intensity is the usual double-harmonic one, per mole of cells, for only the named directions of the field. The normal one is from the slope of the whole cell's dipole, so it includes the slab's screening, and is that for a field in the vacuum. That slope is found from the forces in fields of ±0.1 V/Å. The in-plane one sums both directions, from PBEsol's Born charges by perturbation theory, with no dipole correction. These are rough on so few k-points, and what their sum misses zero by is taken off the slab's own heavy atoms. ", "anharmonicity": "“With anharmonicity” is an estimate for stretches of H, which takes each bond as a Morse oscillator whose exponent is from DFT's forces at ±0.06 Å, with one exponent for all of a carbon's H. It's rough for hydrogen-bonded groups."}, "known_errors": ["Against 31 measured bands of groups on semiconductors, r²SCAN+rVV10's wavenumbers (with anharmonicity for stretches of H, and otherwise harmonic) are a median 0.6% off, or 12 cm⁻¹, with 12 too high. 30 are within 6%, and the worst is 7% off. Of 23 differences of 20 cm⁻¹ or more between like bands, 23 have the right sign, and their median error is 30%. That passed our marks, which were a median of 2.5%, nine in ten within 6%, four signs in five, and differences to 50%.", "Intensities weren't checked on surfaces. In 21 measured bands of 8 small gases, r²SCAN+rVV10's are a median 18% off, and lie between 0.7 and 1.6 times the measured ones, which are themselves unsure by 10 to 20%.", "The former's intensities of over 10 km/mol changed by a median of under 1% (at most 87%).", "The former's intensities of over 10 km/mol changed by a median 3% (at most 25%).", "Wavenumbers are unscaled, and are for this one structure at rest, with its periodic images moving in phase. Overtones, Fermi resonances, line widths, temperature, other conformers and sites, and coupling to groups that are held are all left out."], "after_the_step": {"moving_atoms": "BGe₂H₃", "modes_given": "10 of 18", "bands": [{"assignment": "antisymmetric B–H stretch of BH₂ on two Ge", "at": "B159", "modes": 1, "harmonic_per_cm": {"r²SCAN+rVV10": 2623, "rev-vdW-DF2": 2564, "PBEsol": 2564}, "with_anharmonicity_per_cm": 2520, "harmonic_with_D_per_cm": 1965, "normal_intensity_km_per_mol": {"r²SCAN+rVV10": 0.0, "rev-vdW-DF2": 0.0, "PBEsol": 0.0}, "in_plane_intensity_km_per_mol": {"PBEsol": 20}, "bond_Å": {"r²SCAN+rVV10": 1.196, "rev-vdW-DF2": 1.204, "PBEsol": 1.208}, "force_constant_eV_per_Å2": 21.5}, {"assignment": "symmetric B–H stretch of BH₂ on two Ge", "at": "B159", "modes": 1, "harmonic_per_cm": {"r²SCAN+rVV10": 2520, "rev-vdW-DF2": 2464, "PBEsol": 2463}, "with_anharmonicity_per_cm": 2417, "harmonic_with_D_per_cm": 1817, "normal_intensity_km_per_mol": {"r²SCAN+rVV10": 25, "rev-vdW-DF2": 20, "PBEsol": 18}, "in_plane_intensity_km_per_mol": {"PBEsol": 0.5}, "bond_Å": {"r²SCAN+rVV10": 1.196, "rev-vdW-DF2": 1.204, "PBEsol": 1.208}, "force_constant_eV_per_Å2": 21.5}, {"assignment": "symmetric stretch of H on B and Ge", "at": "H162", "share_percent": 76, "mixed_with": "antisymmetric stretch of H on B and Ge (17%)", "modes": 1, "harmonic_per_cm": {"r²SCAN+rVV10": 1537}, "harmonic_with_D_per_cm": 1105}, {"assignment": "antisymmetric stretch of H on B and Ge", "at": "H162", "share_percent": 69, "mixed_with": "symmetric stretch of H on B and Ge (20%)", "modes": 1, "harmonic_per_cm": {"r²SCAN+rVV10": 1377}, "harmonic_with_D_per_cm": 979}, {"assignment": "scissor of BH₂ on two Ge", "at": "B159", "modes": 1, "harmonic_per_cm": {"r²SCAN+rVV10": 1053, "rev-vdW-DF2": 1021, "PBEsol": 1000}, "harmonic_with_D_per_cm": 784, "in_plane_intensity_km_per_mol": {"PBEsol": 0.9}}, {"assignment": "twist of BH₂ on two Ge", "at": "B159", "share_percent": 57, "mixed_with": "wag of H on B and Ge (38%)", "modes": 1, "harmonic_per_cm": {"r²SCAN+rVV10": 936, "rev-vdW-DF2": 931, "PBEsol": 893}, "harmonic_with_D_per_cm": 673, "normal_intensity_km_per_mol": {"r²SCAN+rVV10": 0.0, "rev-vdW-DF2": 0.0, "PBEsol": 0.0}, "in_plane_intensity_km_per_mol": {"PBEsol": 0.6}}, {"assignment": "wag of BH₂ on two Ge", "at": "B159", "modes": 1, "harmonic_per_cm": {"r²SCAN+rVV10": 731, "rev-vdW-DF2": 695, "PBEsol": 701}, "harmonic_with_D_per_cm": 556}, {"assignment": "rock of BH₂ on two Ge", "at": "B159", "share_percent": 64, "mixed_with": "twist of BH₂ on two Ge (27%)", "modes": 1, "harmonic_per_cm": {"r²SCAN+rVV10": 605, "rev-vdW-DF2": 585, "PBEsol": 564}, "harmonic_with_D_per_cm": 466, "normal_intensity_km_per_mol": {"r²SCAN+rVV10": 0.0, "rev-vdW-DF2": 0.0, "PBEsol": 0.0}}, {"assignment": "symmetric Ge–B stretch of BH₂ on two Ge", "at": "B159", "modes": 1, "harmonic_per_cm": {"r²SCAN+rVV10": 464, "rev-vdW-DF2": 412, "PBEsol": 457}, "harmonic_with_D_per_cm": 438, "normal_intensity_km_per_mol": {"r²SCAN+rVV10": 0.8, "rev-vdW-DF2": 0.7, "PBEsol": 1.4}, "bond_Å": {"r²SCAN+rVV10": 2.166, "rev-vdW-DF2": 2.206, "PBEsol": 2.163}, "force_constant_eV_per_Å2": 5.7}, {"assignment": "wag of H on B and Ge", "at": "H162", "share_percent": 53, "mixed_with": "rock of BH₂ on two Ge (25%); twist of BH₂ on two Ge (20%)", "modes": 1, "harmonic_per_cm": {"r²SCAN+rVV10": 400, "rev-vdW-DF2": 349, "PBEsol": 350}, "harmonic_with_D_per_cm": 296, "normal_intensity_km_per_mol": {"r²SCAN+rVV10": 0.0, "rev-vdW-DF2": 0.0, "PBEsol": 0.0}}], "agreement": "rev-vdW-DF2's wavenumbers lie a mean 5.0% below r²SCAN+rVV10's, and it agrees on the order of 5 of 5 pairs of bands 20 to 200 cm⁻¹ apart. PBEsol's wavenumbers lie a mean 4.9% below r²SCAN+rVV10's, and it agrees on the order of 5 of 5 pairs of bands 20 to 200 cm⁻¹ apart.", "positions_Å": "Ge11 8.95 8.00 13.83; Ge12 11.41 8.00 14.22; B159 10.11 8.00 15.89; H162 8.76 8.00 15.53; H163 10.14 9.05 16.47; H164 10.14 6.95 16.47"}, "difference_spectrum": {"about": "r²SCAN+rVV10's harmonic spectrum of the moving groups alone, after the step less before, for a field along the normal, with Gaussian lines 20 cm⁻¹ wide at half height. These are its largest peaks above 1120 cm⁻¹ that come from the bands given, each as the km/mol of one line of the same height. A band that only shifts makes a loss beside a gain, though one of the two can be too low or too weak to be listed. Gases aren't included. Nor are any groups that were held, whose intensities can change by as much or more, as an adsorbate screens or turns them.", "peaks": [{"per_cm": 2520, "gain": 25, "mostly": "symmetric B–H stretch of BH₂ on two Ge"}, {"per_cm": 1537, "mostly": "symmetric stretch of H on B and Ge"}, {"per_cm": 1377, "mostly": "antisymmetric stretch of H on B and Ge"}]}, "notes": ["No bands were calculated before the step, where the reacting site has only bare atoms."], "run_times": ["r²SCAN+rVV10 relaxation in VASP, after a rough warm-up in PBEsol (162 atoms): 3,191 s on 32 vCPUs (AMD EPYC).", "r²SCAN+rVV10 force constants and dipole derivatives by finite differences in VASP, after a rough warm-up in PBEsol, 2 runs (162 atoms): 6,933 to 17,324 s each on 32 vCPUs (AMD EPYC).", "r²SCAN+rVV10 forces in two fields along the normal in VASP, after a rough warm-up in PBEsol (162 atoms): 2,525 s on 32 vCPUs (AMD EPYC).", "rev-vdW-DF2 relaxation in VASP, after a rough warm-up in PBEsol (162 atoms): 4,164 s on 16 vCPUs (AMD EPYC).", "rev-vdW-DF2 force constants and dipole derivatives by finite differences in VASP, after a rough warm-up in PBEsol (162 atoms): 15,908 s on 16 vCPUs (AMD EPYC).", "rev-vdW-DF2 forces in two fields along the normal in VASP, after a rough warm-up in PBEsol (162 atoms): 1,491 s on 16 vCPUs (AMD EPYC).", "PBEsol relaxation in VASP, after a rough warm-up in PBEsol (162 atoms): 1,701 s on 16 vCPUs (AMD EPYC).", "PBEsol force constants and dipole derivatives by finite differences in VASP, after a rough warm-up in PBEsol (162 atoms): 7,815 s on 16 vCPUs (Intel Xeon).", "PBEsol Born charges by perturbation theory in VASP, after a rough warm-up in PBEsol (162 atoms): 3,300 s on 16 vCPUs (Intel Xeon).", "PBEsol forces in two fields along the normal in VASP, after a rough warm-up in PBEsol (162 atoms): 1,038 s on 16 vCPUs (AMD EPYC)."]}